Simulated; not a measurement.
{"what": "The passage of one Sc atom through graphene with a single C vacancy.", "series": ["Metals through graphene with a single C vacancy (the metal changes)", "Sc through openings in graphene (the opening changes)"], "method": "Plane-wave PAW DFT in our DFT code, with a smooth cutoff about 390 eV, Gaussian smearing of 0.05 eV, a dipole correction and a search for lower electronic states at each minimum and top. Structures, and every value that names no other method, are from r²SCAN+rVV10 on a shifted 2×2 k-mesh, at its own lattice constant. The values of HSE06+rVV10, rev-vdW-DF2, RPBE are single points at those structures, and not their own minima or saddles. HSE06's rVV10 has our DFT code's own fitted damping. RPBE has no dispersion. VASP 6.6.1 repeated r²SCAN+rVV10's single points with its own PAW datasets, at 600 eV. Each value under energies includes the change that r²SCAN+rVV10 gave on a shifted 4×4 k-mesh. The periodic cell is neutral, with one guest, and the sheet free-standing, with no substrate, metal film or field. Energies are static, with no zero-point or thermal terms, and with collinear spin and no spin–orbit coupling.", "search": "The learned potential PET-MAD-S 1.6 proposed the structures: it dropped the atom on up to ten spots of each face (or of one, where they're alike) and put it at 16 random places in the sheet, all within 2.3 Å of the defect's middle, and relaxed 15 ways through, of which 1 had its minima relaxed in DFT. The minima and tops given here were then relaxed in r²SCAN+rVV10, with every atom free and the cell fixed, the tops by a climbing elastic band. The atom was also dropped into the widest channel in r²SCAN+rVV10 itself. The path is the lowest over all those hops, which may be joined through copies by symmetry. Hops that looked far lower than the highest weren't climbed. No path was tried on which the atom stays behind in place of one of the sheet's, so a lower route may exist.", "lab_check": "The barriers are unchecked, as we found no measured one for a metal's passage through a known opening. Against related measurements, mostly on supported sheets or bulk crystals, r²SCAN+rVV10 missed two of our marks. Taking a top under the free atom's energy plus 0.3 eV as passable, it gave 4 of 5 reported outcomes (3 of them inferred with DFT's help), but not the only one that was blocked, Au at bilayer silica. For K on graphene it gave a binding 46% (0.46 eV) stronger, and a height just over 7% lower, than those on graphite, against marks of 25% and 7%. It met our marks on 6 bond lengths in graphene's holes (1.2% off on average; 4 are EXAFS fits of N-doped carbon powders) and on adatoms' sites and magnetism (5 of 6 right, but not Co's site).", "known_errors": "The search can miss a lower path or minimum. A second one, with other random starts and twice the effort, moved 5 of 58 random cases' barriers by over 0.1 eV: one down by 0.4 eV (53%), and four up by 8 to 14%. Another learned potential led DFT to a barrier over 0.1 eV lower in 2 of 27 (by 4 to 5%), and to such a deeper minimum in 1 of 28 (by 7% of its binding). Cells about twice as large moved 10 barriers by 0.05 eV on average (1.5% of their mean, but 45% of the smallest), and their binding energies by up to 7%, though the cases that depend most on the k-mesh weren't among them. In 4 cases VASP, on the same structures, differed by up to 0.02 eV in the barrier (at most 8%) and up to 0.13 eV in the binding energy (29% of that one).", "definitions": "A minimum counts if the guest has pulled none of the sheet's atoms from its place and lies within 3.1 Å of the defect's axis, or else only where no other was found. A landing is the lowest such one that an atom dropped from that side relaxed into, which can lie within the sheet, or at which the proposed paths stopped at over 0.5 Å from the middle on that side, if the way from there has the same top. A barrier is the path's top over that landing, so it leaves out the energy to get away again afterwards. The binding energy is the free atom's and the empty sheet's, less that of the deepest minimum that counts, which needn't lie on the path. A height is over the sheet's middle plane, as that lies about the atom. The solid metal is hcp Sc.", "empty_sheet": {"cell": "C71", "unstrained_lattice_constant_A": 2.455, "faces_are_alike": true, "widest_straight_channel_radius_to_the_nuclei_A": 1.4, "buckling_A": 0.01, "cell_moment_muB": {"r²SCAN+rVV10": 2.0, "HSE06+rVV10": 2.0, "rev-vdW-DF2": 1.86, "RPBE": 1.96, "r²SCAN+rVV10 in VASP": 2.0}, "work_function_of_the_upper_face_eV": 4.51, "about": "This is the lowest form that was found from starts near the plain cut. One whose atoms have hopped to other sites could be lower.", "largest_move_as_the_opening_relaxed_A": 0.2}, "free_atom_moment_muB": {"r²SCAN+rVV10": 1.0, "HSE06+rVV10": 1.0, "rev-vdW-DF2": 1.0, "RPBE": 1.0, "r²SCAN+rVV10 in VASP": 1.0}, "outcome": "In r²SCAN+rVV10 the opening holds the atom 5.0 eV more tightly than the perfect sheet does, so getting away costs more than passing.", "energies": {"barrier_from_above_eV": {"r²SCAN+rVV10": 4.31, "HSE06+rVV10": 4.43, "rev-vdW-DF2": 4.32, "RPBE": 4.25, "r²SCAN+rVV10 in VASP": 4.3}, "binding_energy_eV": {"r²SCAN+rVV10": 6.51, "HSE06+rVV10": 6.42, "rev-vdW-DF2": 6.54, "RPBE": 5.89, "r²SCAN+rVV10 in VASP": 6.52}, "top_over_the_free_atom_eV": {"r²SCAN+rVV10": -2.2, "HSE06+rVV10": -1.99, "rev-vdW-DF2": -2.23, "RPBE": -1.64, "r²SCAN+rVV10 in VASP": -2.21}, "deepest_minimum_over_the_solid_metal_eV": {"r²SCAN+rVV10": -2.31}, "top_over_the_solid_metal_eV": {"r²SCAN+rVV10": 2.0}, "deepest_minimum_over_an_adatom_on_the_perfect_sheet_eV": {"r²SCAN+rVV10": -4.95, "HSE06+rVV10": -5.22, "rev-vdW-DF2": -5.0, "RPBE": -5.03}, "top_over_an_adatom_on_the_perfect_sheet_eV": {"r²SCAN+rVV10": -0.64, "HSE06+rVV10": -0.79, "rev-vdW-DF2": -0.68, "RPBE": -0.78}}, "agreement": {"barrier_from_above": "The 4 functionals span 0.18 eV (4% of r²SCAN+rVV10's value), and agree on the sign.", "binding_energy": "The 4 functionals span 0.65 eV (10% of r²SCAN+rVV10's value), and agree on the sign.", "top_over_the_free_atom": "The 4 functionals span 0.59 eV (27% of r²SCAN+rVV10's value), and agree on the sign."}, "rates": {"about": "log₁₀ of the passages a second of an atom at the upper landing, by Arrhenius's law with an assumed, and not calculated, attempt frequency of 10¹³ per second. It leaves out getting away on the far side, and the atom's leaving by easier ways.", "at_100_C": {"r²SCAN+rVV10": -45.2, "HSE06+rVV10": -46.8, "rev-vdW-DF2": -45.3, "RPBE": -44.4, "spread_in_decades": 2.4}, "at_400_C": {"r²SCAN+rVV10": -19.3, "HSE06+rVV10": -20.2, "rev-vdW-DF2": -19.3, "RPBE": -18.8, "spread_in_decades": 1.3}}, "landing_from_above": {"height_A": 1.59, "nearest_neighbours_A": {"C": [2.06, 2.06, 2.06]}, "guest_hirshfeld_moment_muB": 0.0, "guest_bader_charge_e": 1.55, "largest_move_of_a_sheet_atom_A": 0.69, "cell_moment_muB": {"r²SCAN+rVV10": 0.0, "HSE06+rVV10": 1.0, "rev-vdW-DF2": 0.0, "RPBE": 0.0, "r²SCAN+rVV10 in VASP": 0.0}, "about_the_moments": "On so coarse a k-mesh a hybrid can give a sheet with little or no gap a false moment.", "work_function_of_the_upper_face_eV": 3.7}, "top_of_the_path": {"height_A": 0.04, "nearest_neighbours_A": {"C": [1.94, 1.95, 1.96, 2.31, 2.32, 2.51, 2.59]}, "guest_hirshfeld_moment_muB": 0.13, "guest_bader_charge_e": 1.73, "largest_move_of_a_sheet_atom_A": 1.21, "cell_moment_muB": {"r²SCAN+rVV10": 1.0, "HSE06+rVV10": 1.0, "rev-vdW-DF2": 1.0, "RPBE": 1.0, "r²SCAN+rVV10 in VASP": 1.0}, "work_function_of_the_upper_face_eV": 4.35, "energy_of_bending_the_sheet_alone_eV": 3.98}, "path": {"about": "From above to below, in r²SCAN+rVV10, without the finer mesh. Energies count from the landing from above, and the images' include the smearing's entropy.", "steps": [{"minimum_eV": 0.0, "height_A": 1.59, "nearest_neighbours_A": {"C": [2.06, 2.06, 2.06]}}, {"hop": "climbed", "top_eV": 4.29, "images_height_A": [1.59, 1.48, 1.29, 0.04, -1.05, -1.36, -1.48, -1.59], "images_eV": [0.0, 0.09, 0.73, 4.29, 1.32, 0.39, 0.07, 0.01], "images_cell_moment_muB": [0.0, 1.0, 1.0, 1.0, 1.0, 1.0, 1.0, 0.0]}, {"minimum_eV": 0.0, "height_A": -1.59, "nearest_neighbours_A": {"C": [2.06, 2.06, 2.06]}}], "crosses_this_far_from_the_axis_A": 0.3}, "structures": {"about": "Cartesian positions in Å, from r²SCAN+rVV10, of the guest and of 24 of the sheet's atoms about its way.", "cell": [[14.728, 0.0, 0.0], [-7.364, 12.755, 0.0], [0.0, 0.0, 14.0]], "empty": ["C 1.19 -0.51 0.00", "C -1.14 1.99 0.00", "C 0.15 1.29 0.00", "C -1.18 3.46 0.00", "C 1.15 -1.98 0.00", "C 2.40 -2.75 0.00", "C 2.46 0.05 0.00", "C 3.68 -0.68 0.00", "C 1.28 2.10 0.00", "C 2.53 1.46 0.00", "C 0.02 4.21 0.00", "C 1.25 3.53 0.00", "C 3.66 -2.09 0.00", "C 3.73 2.15 0.00", "C -3.73 -0.74 0.00", "C -3.72 -2.15 0.00", "C -2.50 -2.86 0.00", "C -2.50 -0.04 0.00", "C -1.37 -0.79 0.00", "C -3.65 2.10 0.00", "C -2.43 1.38 0.00", "C 0.00 -4.21 0.00", "C -1.28 -2.15 0.00", "C -0.02 -2.79 0.00"], "landing_from_above": ["Sc 0.00 0.03 1.96", "C 1.34 -0.77 0.62", "C -1.23 2.16 0.30", "C 0.00 1.54 0.57", "C -1.23 3.56 0.05", "C 1.26 -2.14 0.35", "C 2.47 -2.85 0.07", "C 2.49 -0.02 0.33", "C 3.70 -0.71 0.07", "C 1.23 2.16 0.30", "C 2.47 1.42 0.28", "C 0.00 4.26 -0.02", "C 1.23 3.56 0.05", "C 3.69 -2.13 0.00", "C 3.68 2.12 0.08", "C -3.70 -0.71 0.06", "C -3.69 -2.13 0.00", "C -2.47 -2.85 0.07", "C -2.49 -0.02 0.33", "C -1.34 -0.77 0.62", "C -3.68 2.12 0.08", "C -2.47 1.42 0.28", "C 0.00 -4.24 0.09", "C -1.26 -2.14 0.34", "C 0.00 -2.85 0.31"], "top_of_the_path": ["Sc 0.23 0.19 0.12", "C 1.56 -0.83 1.10", "C -1.24 2.18 -0.63", "C 0.01 1.68 -1.12", "C -1.25 3.58 -0.39", "C 1.31 -2.18 0.77", "C 2.49 -2.88 0.39", "C 2.52 -0.03 0.39", "C 3.73 -0.72 0.17", "C 1.23 2.18 -0.51", "C 2.42 1.40 -0.07", "C 0.00 4.28 -0.34", "C 1.24 3.58 -0.31", "C 3.71 -2.15 0.23", "C 3.66 2.12 -0.06", "C -3.72 -0.72 -0.06", "C -3.70 -2.14 0.08", "C -2.48 -2.86 0.27", "C -2.50 -0.02 0.02", "C -1.44 -0.75 0.56", "C -3.67 2.12 -0.25", "C -2.44 1.42 -0.34", "C 0.00 -4.24 0.42", "C -1.30 -2.14 0.57", "C 0.00 -2.83 0.67"]}, "run_times": ["relaxation with r²SCAN+rVV10 in our DFT code (2 atoms): 4 s on 8 vCPUs (AMD EPYC).", "starting structures, relaxed by the learned potential PET-MAD-S 1.6 (71 atoms): 60 s on 4 vCPUs (AMD EPYC).", "r²SCAN+rVV10 relaxations in our DFT code, with searches for lower electronic states, 17 runs (71 to 72 atoms): 144 to 324 s each on 16 vCPUs (AMD EPYC).", "a search for resting places and paths, by the learned potential PET-MAD-S 1.6 (72 atoms): 615 s on 8 vCPUs (AMD EPYC).", "r²SCAN+rVV10 climbing elastic band in our DFT code, with a search for lower electronic states at its top, 2 runs (72 atoms): 449 to 1,438 s each on 16 vCPUs (AMD EPYC).", "single points in our DFT code, with searches for lower electronic states, by r²SCAN+rVV10, rev-vdW-DF2, RPBE, 4 runs (1 to 72 atoms): 55 to 407 s each on 16 vCPUs (AMD EPYC).", "HSE06+rVV10 single point in our DFT code, started from r²SCAN+rVV10's, with searches for lower electronic states, 4 runs (1 to 72 atoms): 18 to 56 s each on one H200.", "single points in our DFT code, with searches for lower electronic states, by r²SCAN+rVV10 (71 atoms): 120 s on 16 vCPUs (AMD EPYC).", "r²SCAN+rVV10 relaxation of the solid metal in our DFT code (2 atoms): 44 s on 8 vCPUs (AMD EPYC)."]}